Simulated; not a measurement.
{"formula": "Bi4PdO7", "space_group": "C2/m", "property": "effective masses", "method": {"name": "r²SCAN without spin–orbit coupling or phonons, as the bare bands' conductivity masses, averaged over each edge's carriers at 300 K", "program": "The DFT code and BoltzTraP2 26.3.1"}, "notes": ["A carrier's mass is the harmonic mean over directions.", "The distance to the next band is the least at one k-point, among the states within 0.1 eV of the edge.", "Spin–orbit coupling on its heavy atoms can change the masses markedly.", "Values are capped at 50 mₑ. A heavier mass is only rough, and the interpolation's noise can make it far too light.", "Coordinates of k are in the reciprocal axes of the conventional cell."], "caution": "Some of these results are doubtful; see the notes after them.", "values": {"electron_mass_mₑ": 0.41, "electron_masses_by_direction_mₑ": {"along b": 0.2, "along a": 0.45, "normal to the ab plane": "over 50"}, "electron_density_of_states_mass_mₑ": 1.4, "effective_density_of_conduction_states_at_300_K_per_cm3": 4.3e+19, "conduction_bottom_at": "zone-boundary point k = (0, 0, 0.5)", "distance_to_the_next_conduction_band_eV": 1.81, "hole_mass_mₑ": 2.2, "hole_masses_by_direction_mₑ": {"along b": 1.1, "at 10° from c": 3.1, "at 10° from the normal to the bc plane": 7.5}, "hole_density_of_states_mass_mₑ": 3.8, "effective_density_of_valence_states_at_300_K_per_cm3": 1.9e+20, "valence_top_at": "zone-boundary point k = (0.5, 0.5, −0.5)", "distance_to_the_next_valence_band_eV": 0.22}, "structure": {"cell": {"a": 13.112, "b": 4.003, "c": 9.144, "beta": 132.5}, "sites": [["Bi", "4i", 0.247, 0, 0.8342], ["Bi", "4i", 0.421, 0, 0.6198], ["Pd", "2a", 0, 0, 0], ["O", "2b", 0, 0.5, 0], ["O", "4i", 0.0663, 0, 0.8527], ["O", "4i", 0.2034, 0, 0.5627], ["O", "4i", 0.3672, 0, 0.3132]], "relaxed_in": "r²SCAN", "starting_structure": "a calculated one from the Open Quantum Materials Database"}, "ground_state": {"method": "r²SCAN", "program": "dft", "energy_above_hull_meV_per_atom": 100, "magnetic_order": "none"}, "notes_on_the_results": {"notes": ["Electrons, whose edge lies at the zone-boundary point k = (0, 0, 0.5): 0.20 mₑ along b, 0.45 along a and 510 normal to the ab plane, with a harmonic mean of 0.41. Their density-of-states mass, with all bands and valleys, is 1.44 mₑ. At the edge's own wavevector, the next band lies 2.03 eV higher. Among the states within 0.1 eV of the edge, that vertical distance falls to about 1.81 eV.", "HSE06 puts the conduction bottom at Γ, so the electrons' masses may differ from these.", "The gap of these bands, 0.22 eV, is well under HSE06's with spin–orbit coupling, 1.31, so a light band's mass is probably too light.", "The remaining notes are on the crystal's structure and ground state.", "In r²SCAN, a gap as narrow as this crystal's is often half the real one, or less."], "on_the_method": {"known_error": "These bands' gap is far from HSE06's, which our tests don't cover, and a light band's mass can then be off by a factor of two or more."}}, "run_times": {"this_property": ["r²SCAN single point with band energies, 5 runs (12 atoms, 144 k-points): from 8 s (bands at 86 k-points) to 21 s (bands at 320 k-points) on 16 vCPUs (AMD EPYC), summing to 75 s.", "r²SCAN single point with band energies (12 atoms, 144 k-points, bands at 1 k-point): 15 s on 4 vCPUs (AMD EPYC).", "BoltzTraP2, band interpolation and Boltzmann transport (12 atoms, 3 bands, 590 irreducible k-points): 7 s on 4 vCPUs (AMD EPYC).", "Together these used 21 vCPU-minutes."]}}